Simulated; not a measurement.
{"reaction": "[WO₂F₃(H₂O)]⁻ + e⁻ ⇌ [WOF₃(OH)₂]²⁻", "what": "Reduction of W(VI) with 3 × fluoride, at a net charge of −1, to W(V), with no proton", "ligand": {"name": "fluoride", "as_a_neutral_molecule": "HF", "SMILES_without_its_movable_protons,_and_with_its_donors_numbered": "[F-:1]"}, "about": "An equilibrium in water at 25 °C and infinite dilution, of the sort that decides what wet etches, cleans and polishes dissolve and keep in solution. A complex here has one central atom, and is given in its lowest form found, with whatever number of bound waters that has. Ions and ligands are crossed to fill series, so many of these species would really precipitate, polymerise or react further, or form too slowly to be seen, and none of that is considered.", "series": ["Reduction of M(VI) with 3 × fluoride, at a net charge of −1, to M(V), with no proton", "Reduction of W(VI) with 3 × L, at a net charge of −1, to W(V), with no proton", "Reduction of W(VI) with n × fluoride, at a net charge of −1, to W(V), with no proton", "Reduction of W(VI) with 3 × fluoride, at a net charge of q, to W(V), with no proton"], "method": {"solvent": "There are two models of the water, both inside a continuum. The fuller one gives each solute 12 explicit outer waters, beyond any that are bound to its centre. The other has no outer waters. The continuum has no hydrogen bonds, and hydrates small or highly charged ions too weakly, so without outer waters a reaction that neutralises charge is often too favourable by many powers of ten.", "structures": "The learned potential OrbMol-v2, with a cheap continuum and corrections from DFT, searched the number of bound waters, the donors, the protons' places, the shape and the conformation. The lowest forms were then relaxed in B3LYP-D4 by PySCF, in C-PCM water with SMD's radii, with def2-SVP on H to F, def2-TZVP on heavier atoms (less the main groups' f functions), and diffuse functions on N, chalcogens and halogens. They were ranked by their free energy in ωB97M-V, the main method, less 8 kJ/mol for each bound water, which is our estimate of its gain from outer waters. The lowest was given outer waters, as were any close second and any likely form with one or two more bound waters, which may last only among outer ones. The lowest of those was then taken, by that method and the potential's vibrations, or by DFT's own where those were in doubt. It's used in every method. The model with no outer waters uses the form from which that cluster was begun, which needn't be its own lowest. Except under its clusters, a species is described below as it is with no outer waters.", "outer_waters": "The learned potential searched about 250 arrangements of the outer waters on that form, and B3LYP-D4 relaxed the whole of the likeliest cluster in which the solute keeps its protons and ligands. Its vibrations are from one-sided differences of DFT's forces, less the potential's estimate of their anharmonic error. A solute X has the chemical potential of X(H₂O)₁₂, less that of (H₂O)₁₂ at a twelfth of the liquid's concentration. One minimum so stands for the liquid's many arrangements. Bound waters may come off as it relaxes, which leaves more than 12 outer ones, and those further ones are subtracted at water's own chemical potential. The solute's conformation isn't searched again among the waters, so it may keep an inner hydrogen bond that they would really open. A free ligand, or an ion with only water's ligands, usually has the mean of two or three independent searches. Any CCSD(T) value with outer waters is ωB97M-V's, plus what CCSD(T) changes in the reaction without them, in which each proton is for this counted as H₃O⁺ less H₂O. There is none if a species has another form among the waters.", "free_energies": "All methods share the terms for nuclear motion: a rigid rotor with B3LYP-D4's unscaled harmonic vibrations, from differences of its forces, with Grimme's free-rotor entropy for modes under about 100 cm⁻¹. Small imaginary wavenumbers, which waters' nearly free turns often give, count as real. The terms include the spin's multiplicity and the symmetry number, which for a complex and its clusters is that of its donors on the nearest ideal polyhedron, halved if it's chiral and its ligand isn't. A linear complex has the whole molecule's, if that is larger. Other forms, conformers and orbital degeneracy aren't counted. Solutes are at 1 mol/L, and water is the pure liquid.", "stand_ins": "So it searched again, with a closed-shell element standing in for the centre, for the forms and outer waters of [WO₂F₃(H₂O)]⁻, and for the forms and outer waters of [WOF₃(OH)₂]²⁻. DFT relaxed both results with the real element, and the second was taken if it was clearly lower or a new form.", "energies": "Final energies are single points by PySCF, in the def2-TZVPD basis with density fitting, in SMD's continuum of water at 25 °C, with SMD18's radii for Br and I and at least 2 Å for each metal. Elements past Kr have def2's scalar-relativistic core potentials, and there is no other relativity, no spin–orbit coupling and no counterpoise correction. The second continuum is C-PCM, with 1.2 times the van der Waals radii (1.32 Å for H, and at least 2.4 Å for metals) and no surface tensions. The values in a vacuum are on the same structures. There most ions with two or more negative charges don't bind their last electrons, which only the basis holds in. Open shells are unrestricted. Several fillings of the centre's open shell were tried where its levels lie close.", "water": "With outer waters, a water molecule's chemical potential is the step from (H₂O)₁₂ to (H₂O)₁₃, by the means of about 16 searches of each. Without them, it's that of one molecule in the continuum, at 55.34 mol/L.", "protons": "With outer waters, the proton's chemical potential is calculated, as the step from (H₂O)₁₂ to H⁺(H₂O)₁₂. Without them it isn't calculated: its hydration free energy is −1112.5 kJ/mol, which Tissandier and colleagues derived from measurements (as given by Kelly, Cramer and Truhlar, J. Phys. Chem. B 111, 408).", "electrons": "The electron is at the standard hydrogen electrode, with H₂ gas at 1 bar calculated in the same method.", "properties": "Charges, spins and Wiberg's bond orders are of ωB97M-V's orbitals in SMD, in intrinsic atomic orbitals that are built on the free atoms' Hartree–Fock orbitals. The frontier levels are that calculation's too, where the lowest empty one is often a diffuse state, and the dipole is about the centre of mass.", "tests": "Of 464 species that were searched again with twice the starts, 13 came out over 14 kJ/mol lower with outer waters, which is 2.5 powers of ten in a constant, and 13 as much higher. The largest fall was 25 kJ/mol. Of 925 searches of outer waters on ions that had several, 1 ended over 25 kJ/mol above their middle one, or the lower of two. Such a stray is left out, but wouldn't be noticed in a complex with a ligand, which nearly always has only one. In 189 reactions with no outer waters, ωB97M-V/def2-QZVPPD was 2.9 kJ/mol from the main method on average (4.2% of their free energies' mean size). In 189 reactions with no outer waters, ωB97M-V by Psi4 was 0.9 kJ/mol from the main method on average (1.3% of their free energies' mean size).", "runs": "The runs below include those on rival forms, whose warnings needn't apply to the forms that are used."}, "results": [{"model": "with 12 outer waters", "equation": "[WO₂F₃(H₂O)]⁻ + e⁻ ⇌ [WOF₃(OH)₂]²⁻", "known_error": "Against 76 potentials that were measured, or follow from measured constants, ωB97M-V's values with 12 outer waters were 0.20 V off on average (34% of their mean size), with a mean error of +0.12. The other methods' average misses were: PBE0-D3(BJ) 0.19, r²SCAN-D4 0.31, CCSD(T) 0.08 (on 12). Between like-charged cases that differ only in the ion or the ligand, the 104 changes were off by 35% of their measured mean size, and 96% of the 83 of 0.2 V or more had the right sign. Within one oxidation state, the 46 changes were off by 14% of their measured mean size, and 100% of the 35 of 0.2 V or more had the right sign. The check of ωB97M-V, whose marks were 0.3 V, 50% and 85%, was passed. For the 4 with this case's charges, the mean error was +0.44. Too few have this ion or this ligand to give an error for those.", "scatter": "Independent searches of one solute's outer waters scatter by about 6 kJ/mol, which here is a standard deviation of about 0.08 in the value.", "standard potential against the hydrogen electrode, in V": {"ωB97M-V": -0.93, "PBE0-D3(BJ)": -0.97, "r²SCAN-D4": -1.3}, "agreement": "The 3 methods agree in sign, and span 0.37, or 40% of ωB97M-V's value. They share the structures and the model of the water, whose errors aren't in that spread."}, {"model": "with no outer waters", "equation": "[WO₂F₃(H₂O)]⁻ + e⁻ ⇌ [WOF₃(OH)₂]²⁻", "known_error": "Against 76 potentials that were measured, or follow from measured constants, ωB97M-V's values with no outer waters were 0.47 V off on average (83% of their mean size), with a mean error of +0.43. The other methods' average misses were: PBE0-D3(BJ) 0.36, r²SCAN-D4 0.27, LC-ωPBE-D3(BJ) 0.44, CCSD(T) 0.29 (on 12). Between like-charged cases that differ only in the ion or the ligand, the 104 changes were off by 29% of their measured mean size, and 99% of the 83 of 0.2 V or more had the right sign. Within one oxidation state, the 46 changes were off by 18% of their measured mean size, and 100% of the 35 of 0.2 V or more had the right sign. The check of ωB97M-V, whose marks were 0.3 V, 50% and 85%, was missed. For the 4 with this case's charges, the mean error was +0.18. Too few have this ion or this ligand to give an error for those.", "standard potential against the hydrogen electrode, in V": {"ωB97M-V": -0.85, "PBE0-D3(BJ)": -1.11, "r²SCAN-D4": -1.36, "LC-ωPBE-D3(BJ)": -0.92}, "agreement": "The 4 methods agree in sign, and span 0.51, or 60% of ωB97M-V's value. They share the structures and the model of the water, whose errors aren't in that spread.", "in_another_continuum": {"ωB97M-V in C-PCM": -0.96}}], "free_energy's_parts_kJ_per_mol, with H₂ as the reductant": {"ωB97M-V energy in a vacuum": 1836.6, "ωB97M-V SMD solvation": -618.8, "the protons' cited hydration": -1112.5, "B3LYP-D4 nuclear motion, with spin and symmetry": -23.7, "total with no outer waters": 81.6, "ωB97M-V change to the model with outer waters": 8.5, "total with 12 outer waters": 90.1}, "species": [{"species": "[WO₂F₃(H₂O)]⁻", "spin": "singlet", "coordination_number": 6, "shape": "distorted octahedral", "opposite_each_other": ["F and F", "F and O", "H₂O and O"], "bonds_to_the_centre": [{"donor": "F", "B3LYP-D4_lengths_Å": [1.932, 1.934, 1.999], "ωB97M-V_bond_orders": [0.59, 0.59, 0.47]}, {"donor": "O", "B3LYP-D4_lengths_Å": [1.732, 1.746], "ωB97M-V_bond_orders": [1.68, 1.6]}, {"donor": "H₂O", "B3LYP-D4_lengths_Å": [2.368], "ωB97M-V_bond_orders": [0.19]}], "ωB97M-V_charges_e": {"W": 2.17, "F, on average": -0.6, "H₂O": 0.13, "O, on average": -0.75}, "most_positive_proton": {"on": "O", "ωB97M-V_charge_e": 0.435, "B3LYP-D4_bond_length_Å": 0.971}, "ωB97M-V_levels_eV": {"highest filled": -10.706, "lowest empty": 0.763}, "ωB97M-V_dipole_D": 6.87, "ωB97M-V_SMD_solvation_energy_kJ_per_mol": -284.5, "B3LYP-D4_zero_point_energy_kJ_per_mol": 96.0, "symmetry_number": 1, "searched": {"relaxations by the learned potential": 704, "constitutions ranked by DFT": 23, "forms that DFT began to relax": 23}, "other_forms": [{"form": "[WO₂F₃]⁻", "spin": "singlet", "shape": "trigonal bipyramidal", "donors": {"F": 3, "O": 2}, "free_energy_above_it_with_no_outer_waters_kJ_per_mol": {"ωB97M-V": 4.5, "PBE0-D3(BJ)": -1.8, "r²SCAN-D4": 5.3, "LC-ωPBE-D3(BJ)": 1.0}}], "B3LYP-D4_harmonic_wavenumbers_cm⁻¹": "137 144 172 178 206 223 234 275 278 311 347 378 475 547 567 574 882 966 1572 3750 3828", "B3LYP-D4_atoms_Å": "W 0.000 0.000 0.000; F 1.603 0.277 1.046; F -0.877 0.637 1.680; F -1.813 -0.514 -0.427; O -0.183 -1.894 1.409; O 0.730 -1.169 -1.073; O 0.049 1.482 -0.894; H 0.513 -2.566 1.319; H -0.267 -1.718 2.361", "its_clusters_with_outer_waters": [{"hydrogen_bonds_given_to_the_outer_waters": 2, "hydrogen_bonds_taken_from_them": 6, "ωB97M-V_charge_on_them_e": -0.1, "B3LYP-D4_bonds_to_the_centre_Å": {"F": [1.934, 1.937, 2.061], "O": [1.729, 1.74], "H₂O": [2.289]}, "ωB97M-V_chemical_potential_less_that_with_no_outer_waters_kJ_per_mol": 7.9}], "the_first_cluster's_B3LYP-D4_atoms_Å": "W 0.000 0.000 0.000; F 0.560 0.727 1.702; F -1.849 0.489 0.768; F -1.104 -1.040 -1.205; O -0.400 -1.809 1.343; O 1.493 -0.812 -0.373; O 0.098 1.443 -0.947; H -0.303 -2.730 0.936; H -1.228 -1.823 1.866; O -0.048 -4.228 0.404; H 0.383 -4.685 1.168; H -0.910 -4.680 0.227; O -4.066 1.491 -0.452; H -3.235 1.198 -0.022; H -4.348 2.269 0.053; O 1.731 -2.471 3.152; H 1.416 -2.198 4.047; H 1.046 -2.123 2.545; O -3.321 -2.528 -0.114; H -2.610 -2.060 -0.593; H -3.174 -2.271 0.819; O -5.572 -0.821 -0.074; H -4.852 -1.473 -0.222; H -5.123 0.047 -0.209; O 1.744 -3.400 -1.549; H 1.792 -2.475 -1.237; H 1.104 -3.802 -0.921; O -0.956 0.099 4.123; H -1.692 -0.409 3.721; H -0.413 0.365 3.358; O -5.621 -1.251 2.635; H -6.000 -0.487 3.095; H -5.703 -1.039 1.668; O -2.540 -5.167 -0.227; H -2.996 -5.656 0.474; H -2.915 -4.253 -0.189; O 1.356 -5.112 2.584; H 1.516 -4.181 2.890; H 0.827 -5.522 3.284; O 0.697 -1.549 5.553; H 0.045 -0.960 5.094; H 0.158 -2.215 6.007; O -2.891 -1.242 2.507; H -3.866 -1.267 2.683; H -2.757 -0.473 1.914"}, {"species": "[WOF₃(OH)₂]²⁻", "spin": "doublet", "spins_tried": ["doublet"], "ωB97M-V_⟨S²⟩": 0.754, "coordination_number": 6, "shape": "octahedral", "opposite_each_other": ["F and O", "F and OH", "F and OH"], "bonds_to_the_centre": [{"donor": "F", "B3LYP-D4_lengths_Å": [2.026, 2.027, 2.058], "ωB97M-V_bond_orders": [0.47, 0.47, 0.41]}, {"donor": "O", "B3LYP-D4_lengths_Å": [1.753], "ωB97M-V_bond_orders": [1.63]}, {"donor": "OH", "B3LYP-D4_lengths_Å": [1.998, 1.998], "ωB97M-V_bond_orders": [0.66, 0.66]}], "ωB97M-V_charges_e": {"W": 1.98, "F, on average": -0.69, "OH, on average": -0.55, "O": -0.82}, "ωB97M-V_spin_on_the_centre": 0.94, "most_positive_proton": {"on": "O", "ωB97M-V_charge_e": 0.38, "B3LYP-D4_bond_length_Å": 0.97}, "ωB97M-V_levels_eV": {"highest filled": -7.032, "lowest empty": 1.032}, "ωB97M-V_dipole_D": 5.94, "ωB97M-V_SMD_solvation_energy_kJ_per_mol": -903.3, "B3LYP-D4_zero_point_energy_kJ_per_mol": 90.0, "symmetry_number": 1, "searched": {"relaxations by the learned potential": 352, "constitutions ranked by DFT": 11, "forms that DFT began to relax": 19}, "B3LYP-D4_harmonic_wavenumbers_cm⁻¹": "143 149 175 201 226 240 256 262 282 304 313 394 448 459 526 561 746 889 944 3762 3770", "B3LYP-D4_atoms_Å": "W 0.000 0.000 0.000; F 0.051 1.988 -0.389; F 0.663 -0.391 -1.875; F -1.777 0.185 -1.021; O -1.042 0.440 1.648; O -0.434 -1.944 0.156; O 1.615 -0.011 0.681; H -1.361 -0.316 2.164; H -0.895 -2.213 0.966", "its_clusters_with_outer_waters": [{"hydrogen_bonds_given_to_the_outer_waters": 1, "hydrogen_bonds_taken_from_them": 3, "ωB97M-V_charge_on_them_e": -0.15, "B3LYP-D4_bonds_to_the_centre_Å": {"F": [2.014, 2.027, 2.088], "O": [1.754], "OH": [1.972, 2.006]}, "ωB97M-V_chemical_potential_less_that_with_no_outer_waters_kJ_per_mol": 9.4}], "the_first_cluster's_B3LYP-D4_atoms_Å": "W 0.000 0.000 0.000; F -0.821 1.841 0.215; F -0.178 0.132 -2.002; F -2.029 -0.459 -0.183; O -0.276 -0.308 1.963; O 0.330 -1.928 -0.248; O 1.640 0.621 0.035; H -0.742 0.421 2.403; H 0.298 -2.500 0.551; O 0.692 -4.267 6.153; H 0.157 -5.098 6.126; H 1.211 -4.314 6.970; O 1.784 -0.923 3.640; H 1.886 -1.897 3.698; H 1.016 -0.766 3.034; O -2.532 -5.778 3.786; H -1.964 -6.077 4.528; H -2.035 -6.018 2.971; O 2.060 -3.704 3.863; H 2.920 -4.148 3.824; H 1.639 -3.983 4.713; O -0.874 -6.510 5.958; H -0.373 -7.328 5.802; H -1.391 -6.687 6.761; O -0.968 -2.093 5.783; H -0.374 -2.848 6.005; H -1.605 -2.052 6.511; O -2.043 -3.085 3.451; H -2.280 -4.022 3.661; H -1.719 -2.687 4.294; O -3.359 -2.349 1.126; H -2.841 -1.647 0.664; H -2.893 -2.505 1.977; O 0.125 -3.712 1.902; H -0.635 -3.399 2.455; H 0.878 -3.762 2.535; O -1.129 -6.044 1.400; H -0.537 -5.258 1.541; H -0.557 -6.766 1.100; O -3.089 -4.773 -0.212; H -2.410 -5.262 0.298; H -3.170 -3.906 0.251; O 3.676 0.021 1.839; H 3.044 0.269 1.130; H 3.082 -0.337 2.539"}], "run_times": ["a search by a learned potential (OrbMol-v2, with a cheap continuum), with single points by B3LYP-D4 in C-PCM water in PySCF, 2 runs (3 to 12 atoms): 18 to 103 s each on 8 vCPUs (AMD EPYC).", "relaxation of the likeliest forms by B3LYP-D4 in C-PCM water, in PySCF, 4 runs (3 to 9 atoms): 17 to 419 s each on 4 vCPUs (AMD EPYC).", "a search by a learned potential (OrbMol-v2, with a cheap continuum), with single points and forces by B3LYP-D4 in C-PCM water in PySCF, 2 runs (12 atoms): 115 to 238 s each on 8 vCPUs (AMD EPYC, Intel Xeon).", "a search by a learned potential (OrbMol-v2, with a cheap continuum and a closed-shell stand-in for the centre), with single points by B3LYP-D4 in C-PCM water in PySCF (12 atoms): 95 s on 8 vCPUs (AMD EPYC).", "a search by a learned potential (OrbMol-v2, with a cheap continuum and a closed-shell stand-in for the centre), with single points and forces by B3LYP-D4 in C-PCM water in PySCF, 2 runs (12 atoms): 156 to 201 s each on 8 vCPUs (AMD EPYC).", "vibrations by B3LYP-D4 in C-PCM water, in PySCF, 5 runs (2 to 9 atoms): 5 to 300 s each on 4 vCPUs (AMD EPYC).", "def2-TZVPD single points in PySCF, in four functionals in SMD water, and in ωB97M-V also in C-PCM and a vacuum, 11 runs (2 to 9 atoms): 5 to 325 s each on 4 vCPUs (AMD EPYC, Intel Xeon).", "a search for forms with more bound waters by a learned potential (OrbMol-v2, with a cheap continuum), with single points by B3LYP-D4 in C-PCM water in PySCF (12 atoms): 26 s on 8 vCPUs (AMD EPYC).", "a search of outer waters by a learned potential (OrbMol-v2, with a cheap continuum), 2 runs (45 atoms): 774 to 863 s each on 32 vCPUs (AMD EPYC).", "relaxation with outer waters by B3LYP-D4 in C-PCM water, in PySCF, 4 runs (45 atoms): 643 to 3,698 s each on 16 vCPUs (AMD EPYC, Intel Xeon).", "a search of outer waters by a learned potential (OrbMol-v2, with a cheap continuum), with a closed-shell stand-in for the centre, 2 runs (45 atoms): 564 to 984 s each on 32 vCPUs (AMD EPYC, Intel Xeon).", "vibrations with outer waters by B3LYP-D4 in C-PCM water, in PySCF, 4 runs (45 atoms): 1,273 to 1,618 s each on 32 vCPUs (AMD EPYC, Intel Xeon).", "def2-TZVPD single points in PySCF, in three functionals in SMD water, 2 runs (45 atoms): 821 to 1,085 s each on 16 vCPUs (AMD EPYC).", "relaxation of the likeliest forms by B3LYP-D4 in C-PCM water, in PySCF, 2 runs (9 atoms): 361 to 472 s each on 8 vCPUs (AMD EPYC).", "relaxation by B3LYP-D4 in C-PCM water, in PySCF (2 atoms): 17 s on 4 vCPUs (AMD EPYC)."]}